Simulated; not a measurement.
{"formula": "Ta2O3(SO3)2", "space_group": "P2_1/c", "property": "refractive index and optical absorption", "method": {"name": "r²SCAN by independent particles, moved to HSE06's gap, without excitons, local fields, phonons or spin–orbit coupling", "program": "dft", "known_error": "In our tests on 54 crystals with direct gaps over 1.2 eV, it missed the refractive index measured below the gap by 3% on average, while Abbe numbers were about a quarter too high, and absorption near the edge was often only half the measured."}, "notes": ["The onsets share the error of HSE06's gap. In our tests on 25 oxides of early transition metals to which it gave 2 to 4 eV, HSE06 missed the measured gap, mostly an edge of absorption, by 0.4 eV on average, and was usually too wide.", "The remaining notes are on the crystal's structure and ground state.", "The gap in r²SCAN is typically 20 to 30% too narrow, by our tests."], "caution": "Some of these results are doubtful; see the notes after them.", "values": {"refractive_index_at_long_wavelengths": 1.95, "electronic_permittivity": 3.8, "refractive_index_at_589_nm": 2.0, "refractive_index_at_589_nm_by_polarisation": {"along b": 1.98, "at 15° from a": 2.0, "at 29° from c": 2.03}, "birefringence_at_long_wavelengths": 0.045, "birefringence_at_589_nm": 0.052, "abbe_number": 24, "onset_of_direct_absorption_at_1_per_μm_eV": 4.04, "onset_above_band_gap_eV": 0.08, "onset_of_direct_absorption_at_10_per_μm_eV": 4.63, "direct_absorption_at_589_nm_per_μm": 0, "efficiency_of_an_ideal_solar_cell_0.5_μm_thick_by_direct_absorption_percent": 0.0}, "structure": {"cell": {"a": 7.218, "b": 7.39, "c": 14.059, "beta": 103.8}, "sites": [["Ta", "4e", 0.0543, 0.2046, 0.9309], ["Ta", "4e", 0.3756, 0.0014, 0.6045], ["S", "4e", 0.1539, 0.6027, 0.81], ["S", "4e", 0.4351, 0.0714, 0.8416], ["O", "2a", 0, 0, 0], ["O", "2d", 0.5, 0, 0.5], ["O", "4e", 0.0862, 0.5875, 0.6979], ["O", "4e", 0.1258, 0.0901, 0.3449], ["O", "4e", 0.1626, 0.6594, 0.06], ["O", "4e", 0.2235, 0.1988, 0.5451], ["O", "4e", 0.2887, 0.065, 0.9035], ["O", "4e", 0.3106, 0.0436, 0.7352], ["O", "4e", 0.3711, 0.6242, 0.8225], ["O", "4e", 0.4862, 0.2288, 0.3389]], "relaxed_in": "r²SCAN", "starting_structure": "a guess, made by putting other elements into another crystal's structure, and relaxing or resizing it with learned potentials"}, "ground_state": {"method": "r²SCAN", "program": "dft", "energy_above_hull_meV_per_atom": 0, "magnetic_order": "none"}, "notes_on_the_results": {"notes": ["Every transition is moved up by 0.97 eV, which makes the least direct gap 4.01 eV, as in HSE06. The band gap in HSE06 is 3.97 eV, and without phonons nothing is absorbed between the two.", "The transition across r²SCAN's least direct gap, at Γ, is forbidden or nearly so: its Kane energy 2|p|²/m is under 0.01 eV. The first transition at that point whose mean Kane energy is 1 eV or more lies 1.36 eV higher.", "The polarisations' onsets lie close together: their spread, from where one reaches 1 per μm to where all do, is 0.03 eV.", "Up to 11 eV, the mean ε₂, smoothed by 0.1 eV, has peaks of 0.73 at 4.2 eV and 4.1 at 5.8 eV.", "Spin–orbit coupling, which is left out, narrows the least direct gap by 0.08 eV, and may move the onsets by as much."]}, "run_times": {"this_property": ["HSE06 single point with band energies (52 atoms, 18 k-points, bands at 9 k-points): 53 s on 32 vCPUs (AMD EPYC).", "r²SCAN single point with independent-particle optics (52 atoms, 24 k-points, 379 bands, k·p interpolation between the k-points): 90 s on 16 vCPUs (AMD EPYC).", "r²SCAN single point with independent-particle optics (52 atoms, 24 k-points, 1 k-point for the optics, 121 empty bands): 36 s on 16 vCPUs (AMD EPYC).", "Together these used 62 vCPU-minutes."]}}